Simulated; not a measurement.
{"formula": "MgPt7", "space_group": "Fm-3m", "property": "plasma frequency and Fermi velocity", "method": {"name": "r²SCAN", "program": "The DFT code and BoltzTraP2 26.3.1", "known_error": "In our tests on 28 metals, its plasma frequencies missed the measured ones by 13% in the median and were mostly too high, most of all in the magnets Fe and FeSn, at 1.7 and 2.6 times the measured."}, "notes": ["BoltzTraP2 interpolated the bands from 969 irreducible k-points. The sums over the Fermi surface are at 300 K, without spin–orbit coupling. The plasma frequency is Drude's, unscreened. All electrons are taken to have one mean free path λ, which isn't calculated. Correlations that make electrons heavier are left out."], "values": {"plasma_frequency_eV": 6.84, "rms_fermi_velocity_1e5_m_per_s": 4.74, "resistivity_times_mean_free_path_1e-16_ohm_m2": 5.63}, "structure": {"cell": {"a": 7.867}, "sites": [["Mg", "4a", 0, 0, 0], ["Pt", "4b", 0.5, 0.5, 0.5], ["Pt", "24d", 0, 0.25, 0.25]], "relaxed_in": "r²SCAN", "starting_structure": "a calculated one from the Materials Project"}, "ground_state": {"method": "r²SCAN", "program": "dft", "energy_above_hull_meV_per_atom": 0, "magnetic_order": "none"}, "notes_on_the_results": {"notes": ["On their own k-mesh, these sums have 1.21 states per eV and atom at the Fermi level."]}, "run_times": {"this_property": ["r²SCAN single point with band energies, 3 runs (8 atoms, 7×7×7 k-mesh): from 10 s (bands at 35 k-points) to 41 s (bands at 165 k-points) on 4 vCPUs, summing to 66 s.", "r²SCAN single point with band energies, 6 runs (8 atoms, 7×7×7 k-mesh): from 9 s (bands at 413 k-points) to 14 s (bands at 969 k-points) on 16 vCPUs (AMD EPYC), summing to 72 s.", "BoltzTraP2, band interpolation and Boltzmann transport, 5 runs (8 atoms, 12 bands): from 14 s (35 irreducible k-points) to 46 s (969 irreducible k-points) on 4 vCPUs (AMD EPYC), summing to 1.9 min.", "Together these used 31 vCPU-minutes."]}}